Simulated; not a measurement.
{"material": "Au₃In with Pt on 5 of 18 Au sites", "family": "alloyed compounds of solder joints and wire bonds", "design": {"compound": "Au3In", "pad_additive": "Pt", "pad_percent": 30, "solder_additive": "none", "solder_percent": 20}, "formula": "Au13Pt5In6", "started_from": "a measured structure of the plain compound (Zeitschrift für Metallkunde 50, 442, 1959; Crystallography Open Database 1510500)", "space_group_of_that_start": "Pmmn", "method": "r²SCAN, at 0 K, with the cell and atoms relaxed and without spin–orbit coupling", "check_against_measurements": {"summary": "For plain compounds the change of volume passed its check against diffraction, where differences between two missed by 1.6 percentage points (root mean square, 106 crystals), or 2.1 for those of Fe and Co (19). So did an additive's effect on it in alloys without Fe or Co, missing by 0.8 in 10 series. The heat was compared with calorimetry on 52 crystals, and on 11 additions, whose effects it missed by 3.7 kJ for each mole of atoms, against a bar of 2.5, and the energy above rivals is unchecked.", "properties": {"change of volume": {"bar": "missed, with an error in an additive's effect of 1.01 percentage points in alloys with Fe or Co, the only ones that missed, against a bar of 1 and 1.7 for predicting no change", "least_change_taken_as_resolved": "2.2 percentage points"}, "heat of reaction": {"bar": "missed, with an error in a change of 11 kJ for each mole of atoms, against a bar of 8 and 27 for predicting no change", "least_change_taken_as_resolved": "11.1 kJ/mol of atoms"}}}, "warnings": "The compound is in the lowest of the ordered structures that were tried, which isn't always the one that is known, and it may form only when hot or under pressure. Most measured compounds of Cu, Ni, Fe and Co give out more heat than is calculated, so a positive heat needn't mean that one doesn't form. The rivals are the elements and a list of binary compounds, calculated in the same way, with no solid solutions or ternary compounds. Phonons aren't tested.", "volume_change_on_forming_from_the_solid_elements_percent": -7.66, "heat_of_formation_kJ_per_mole_of_atoms": -20.88, "energy_above_its_rivals_kJ_per_mole_of_atoms": 5.5, "rivals_lowest_mixture_by_shares_of_the_atoms": {"Au": 0.542, "Pt3In2": 0.208, "PtIn2": 0.25}, "largest_move_of_an_atom_on_relaxing_angstrom": 0.35, "largest_strain_of_the_cells_shape_percent": 3.4, "passes_the_test_of_stability": false, "test_of_stability": "On relaxing, no atom moves by over 0.6 Å and the cell's shape strains by at most 12%. The crystal also lies at most 5 kJ for each mole of atoms above its rivals, or, if the compound without additives already lies above its own rivals, at most 5 kJ more than that.", "volume_cubic_angstrom_per_atom": 17.779, "density_g_per_cm3": 16.442, "structure_before_relaxing": {"cell_angstrom": [[7.0046, 0.0, 0.0], [3.2047, 6.8152, 0.0], [0.5952, 1.4547, 8.9924]], "symbols": ["Au", "Au", "Au", "Au", "Au", "Au", "In", "In", "Au", "Au", "Pt", "Au", "Au", "Au", "In", "In", "Au", "Au", "Pt", "Pt", "Pt", "Pt", "In", "In"], "fractional_positions": [[0.88667, 0.05667, 0.94333], [0.11333, 0.44333, 0.05667], [0.30533, 0.72233, 0.02767], [0.36133, 0.44433, 0.30567], [0.472, 0.389, 0.861], [0.528, 0.111, 0.139], [0.72, 0.39, 0.11], [0.28, 0.11, 0.89], [0.55333, 0.72333, 0.27667], [0.78, 0.11, 0.39], [0.972, 0.389, 0.361], [0.028, 0.111, 0.639], [0.13867, 0.05567, 0.19433], [0.19467, 0.77767, 0.47233], [0.38667, 0.05667, 0.44333], [0.94667, 0.77667, 0.22333], [0.22, 0.39, 0.61], [0.44667, 0.77667, 0.72333], [0.63867, 0.05567, 0.69433], [0.69467, 0.77767, 0.97233], [0.80533, 0.72233, 0.52767], [0.86133, 0.44433, 0.80567], [0.05333, 0.72333, 0.77667], [0.61333, 0.44333, 0.55667]]}, "structure_after_relaxing": {"cell_angstrom": [[7.0953, 0.1156, -0.1389], [3.3585, 6.746, -0.0935], [0.4503, 1.3999, 8.9728]], "symbols": ["Au", "Au", "Au", "Au", "Au", "Au", "In", "In", "Au", "Au", "Pt", "Au", "Au", "Au", "In", "In", "Au", "Au", "Pt", "Pt", "Pt", "Pt", "In", "In"], "fractional_positions": [[0.87345, 0.05543, 0.94299], [0.11925, 0.44845, 0.05298], [0.30178, 0.73037, 0.02091], [0.36049, 0.44454, 0.30673], [0.45961, 0.40808, 0.84826], [0.52677, 0.11872, 0.14045], [0.72944, 0.39707, 0.10655], [0.29612, 0.11158, 0.88568], [0.54675, 0.71866, 0.27989], [0.78896, 0.10725, 0.38965], [0.97323, 0.38134, 0.35705], [0.04336, 0.086, 0.65139], [0.13717, 0.04973, 0.19388], [0.20957, 0.76405, 0.48467], [0.38592, 0.05809, 0.44699], [0.93761, 0.76709, 0.22838], [0.19722, 0.398, 0.60593], [0.47684, 0.77157, 0.72782], [0.62002, 0.08287, 0.67973], [0.69433, 0.77944, 0.98282], [0.79672, 0.73117, 0.51462], [0.8756, 0.42352, 0.81978], [0.00122, 0.7301, 0.7712], [0.64858, 0.43688, 0.56162]]}, "additives_sites": "One ordered arrangement, the lowest that the learned potential PET-MAD found on relaxing candidates. It also gave the starting volume.", "unused_percentage": "Where the design's additive is \"none\", nothing is added, and the percentage beside it has no effect.", "run_times": ["search of arrangements with the learned potential PET-MAD (24 atoms): 94 s on 16 vCPUs (AMD EPYC).", "r²SCAN relaxation of the cell (24 atoms): 1,103 s on 16 vCPUs (Intel Xeon).", "r²SCAN relaxation of the cell (24 atoms): 858 s on 60 vCPUs (Intel Xeon).", "r²SCAN bands in the DFT code (24 atoms): 125 s on 60 vCPUs (Intel Xeon)."]}